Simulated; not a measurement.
{"formula": "VRhIrGa", "space_group": "I-4m2", "property": "magnetic ordering temperature, exchange couplings and magnons", "method": {"name": "r²SCAN linear response, with a classical Monte Carlo", "program": "The DFT code and UppASD 6.0.2"}, "notes": ["The spins are turned slightly, with all the electrons free to relax, and the energy is mapped on E = −Σ J e·e over pairs of unit vectors, so a positive J favours parallel spins.", "The model leaves out anisotropy, which can hold a collinear order against a small gain.", "The Curie–Weiss temperature is much rougher than an ordering temperature, and can have the wrong sign where couplings compete.", "A coupling's neighbours are the number of such pairs that an atom of its first site has, on average.", "The values leave out spin–orbit coupling.", "The remaining notes are on the crystal's structure and ground state.", "r²SCAN can give a metal moments that are too large, or that the real one lacks, and can choose the wrong order."], "caution": "Some of these results are doubtful; see the notes after them.", "structure": {"cell": {"a": 3.961, "c": 6.984}, "sites": [["V", "2a", 0, 0, 0], ["Rh", "2c", 0, 0.5, 0.25], ["Ir", "2d", 0, 0.5, 0.75], ["Ga", "2b", 0, 0, 0.5]], "relaxed_in": "r²SCAN", "starting_structure": "a calculated one from the Alexandria database"}, "values": {"curie_temperature_K": null, "mean_field_temperature_K": null, "curie_weiss_temperature_K": 20, "model_keeps_the_order": false, "magnon_bandwidth_meV": null, "mean_spins_with_what_they_induce_μB": {"V": 0.94}, "chief_couplings": [{"pair": "V–V", "distance_Å": 4.48, "neighbours": 4, "J_meV": -0.45}, {"pair": "V–V", "distance_Å": 5.6, "neighbours": 4, "J_meV": -1.14}, {"pair": "V–V", "distance_Å": 6.98, "neighbours": 2, "J_meV": -1.1}, {"pair": "V–V", "distance_Å": 7.17, "neighbours": 8, "J_meV": 0.96}, {"pair": "V–V", "distance_Å": 7.92, "neighbours": 4, "J_meV": 1.13}, {"pair": "V–V", "distance_Å": 8.95, "neighbours": 8, "J_meV": 0.37}]}, "ground_state": {"method": "r²SCAN", "program": "dft", "energy_above_hull_meV_per_atom": 68, "magnetic_order": "ferromagnetic"}, "notes_on_the_results": {"notes": ["In this calculation it is a metal.", "All of one atom's couplings add up to: V +5.06 meV. The model fades them out between 12 and 24 Å, and each sum is of the faded ones, though the chief couplings are given whole. Couplings that aren't listed change these sums markedly.", "Cooled in UppASD, the model ends in a spiral or canted state, 5.1 meV per spin below this order. That gain is 66.9% of the cooled state's energy. In that state the V–V pairs at 5.60 Å that are parallel in this order have a mean cosine of −1.00, and the V–V pairs at 7.17 Å that are parallel in this order have a mean cosine of 0.00.", "In a classical Monte Carlo (UppASD) the cooled state orders at 49 K, against 59 K in mean field. Since that state isn't the collinear order that was calculated, neither of its temperatures is given as a value. Couplings from small turns may not hold so far from the calculated order, so they suggest only that turning some spins would lower it. Moments this small change their size as they turn, which the model leaves out, so the temperatures may be wrong by a factor of two or more.", "The response is on a k-mesh of 1,089 points, with a smearing of 0.1 eV.", "A metal's distant couplings converge slowly. In our test on 142 metals of up to 16 atoms, by the force theorem, a k-mesh 1.5 times as fine, with the couplings faded out by 36 Å, changed the mean-field temperature by a median 1%. It changed those stiffnesses and magnon speeds that we would give as values by a median 3%, and one in ten by over 14%, and it reversed the order's stability against small turns in 9 of the metals."]}, "run_times": {"this_property": ["r²SCAN single point (8 atoms, 128 k-points, spin-polarised, light settings): 20 s on 4 vCPUs (Intel Xeon).", "r²SCAN single point with exchange couplings (8 atoms, 1,089 k-points, spin-polarised): 19 min on 16 vCPUs (Intel Xeon).", "UppASD, classical Heisenberg Monte Carlo temperature scan with the model's ground state (1 spin and 255 couplings per cell, supercells of some thousands of spins): 4.7 min on 2 vCPUs (AMD EPYC).", "Together these used 5.2 vCPU-hours."]}}